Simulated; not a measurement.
{"formula": "YMg2CuAu4", "space_group": "R-3m", "property": "Mössbauer parameters", "of": {"nucleus": "197Au"}, "method": {"name": "r²SCAN", "program": "dft", "known_error": "Those of linear gold(I) were 11 to 38% too small, and those of square-planar gold(III) up to 1.9 mm/s off, most of all where the measured one is near zero."}, "notes": ["Spin–orbit coupling is left out, which can move the gradients at and beside Au. In our tests it moved some heavy elements' by next to nothing, and Bi's in Bi₂Se₃ by over half.", "The line was fitted to shifts from −1.47 to +2.45 mm/s, so one outside that range may be further off."], "values": {"sites": {"Au1": {"isomer_shift_mm_per_s": null, "quadrupole_splitting_mm_per_s": 0.85, "Vzz_1e21_V_per_m2": 8.06, "asymmetry": 0, "Vzz_axis": "along c (towards a neighbouring Mg)"}, "Au2": {"isomer_shift_mm_per_s": null, "quadrupole_splitting_mm_per_s": -0.47, "Vzz_1e21_V_per_m2": -4.48, "asymmetry": 0, "Vzz_axis": "along c (towards a neighbouring Cu)"}}}, "structure": {"cell": {"a": 4.519, "c": 25.188}, "sites": [["Y", "3a", 0, 0, 0], ["Mg", "6c", 0, 0, 0.2381], ["Cu", "3b", 0, 0, 0.5], ["Au", "6c", 0, 0, 0.128], ["Au", "6c", 0, 0, 0.3954]], "relaxed_in": "r²SCAN", "starting_structure": "a calculated one from the Alexandria database"}, "ground_state": {"method": "r²SCAN", "program": "dft", "energy_above_hull_meV_per_atom": 96, "magnetic_order": "none"}, "notes_on_the_results": {"notes": ["The parameters are for atoms at rest. Velocities are for the γ ray of 77.3 keV. The splitting has the sign of eQVzz, for the ground level's tabulated quadrupole moment Q of +547 mb (Stone, IAEA, INDC(NDS)-0833, 2021). A site's number counts its element's sites in the structure's order.", "At Au1 the isomer shift comes out as +3.40 mm/s.", "At Au2 the isomer shift comes out as +6.17 mm/s.", "By Löwdin's projections in the DFT code, Au1's d orbitals hold 9.79 electrons, and dxy + dx²−y² − (dxz + dyz)/2 − dz² is +0.01, with z along the axis of Vzz; Au2's d orbitals hold 9.72 electrons, and dxy + dx²−y² − (dxz + dyz)/2 − dz² is 0.00, with z along the axis of Vzz. These counts move charge from anions to cations, so they compare only between sites with like neighbours, and to about 0.03 electron. A positive imbalance makes Vzz more positive, but uneven p orbitals, which aren't counted, often outweigh it.", "The isomer shift is against a source in Pt, from the density at the nucleus by a straight line that is fitted to the measured shifts of 12 sites. It misses those by nearly a fifth of their range, so the shift isn't given as a value."]}, "run_times": {"this_property": ["r²SCAN single point with electric field gradients (8 atoms, 2,916 k-points): 65 s on 4 vCPUs (Intel Xeon).", "r²SCAN single point with electric field gradients on a coarser k-mesh as a check (8 atoms, 1,372 k-points): 68 s on 4 vCPUs (Intel Xeon).", "r²SCAN single point (8 atoms, 722 k-points): 52 s on 4 vCPUs (Intel Xeon).", "Together these used 12 vCPU-minutes."]}}